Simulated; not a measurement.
{"formula": "C10H11BrO", "space_group": "P2_1", "property": "relaxed structure and formation energy", "method": {"name": "r²SCAN+rVV10", "program": "dft", "known_error": "On molecular and organic crystals with hydrogen in our tests, none with a Hubbard U, it put 14 formation energies 0.1 eV per atom below their measured enthalpies, and made volumes 5% too small, on average. Its competing phases and elements may have used any of our builds. Put on one zero, their energies agreed within 0.13 meV per atom in nine of ten, but about one magnetic run in fifty ended in another state."}, "notes": ["The hull is built from a list of measured and predicted phases of these elements, in the same method. Most of those were relaxed by a learned potential and then loosely by DFT, which in a few left the potential's cell as it was.", "The formation energy leaves out zero-point energy, which matters with so much hydrogen.", "The cohesive energy is relative to free atoms, and not to free molecules.", "An organic compound can lie far above the hull and still keep, since its bonds change only over high barriers.", "The groups are judged by their atoms' distances, and leave out bonds to metals.", "A label such as C1 counts that element's sites, in the structure's order.", "The formation energy is relative to graphite, H₂ molecules, O₂ molecules and solid Br₂.", "Our list of phases has no other structure of this formula, so none was compared.", "In a crystal of molecules, the gap in r²SCAN+rVV10 was typically 35 to 45% narrower than by G₀W₀ in our tests."], "values": {"formation_energy_eV_per_atom": -0.149, "energy_above_hull_meV_per_atom": 142, "cohesive_energy_eV_per_atom": 4.81, "band_gap_eV": 4.45, "gap_is_direct": false, "least_direct_gap_eV": 4.54, "density_g_per_cm3": 1.74, "volume_Å3_per_atom": 9.43, "magnetic_order": "none", "covalent_groups_of_non_metals_per_formula_unit": {"C10H11BrO": 1}, "dimensions_of_bonding": 0, "is_polar": true, "nearest_neighbours_Å": {"H–O": 0.98, "C–H": 1.08, "C–C": 1.39, "C–Br": 1.99}, "neighbours": {"C1, C2, C5 and C6": "1 H at 1.08 to 1.09 Å and 2 C at 1.39 to 1.40 Å (C–C–C 119 to 121°)", "C3 and C7": "3 C at 1.40 to 1.51 Å", "C4": "1 H at 1.10 Å, 1 O at 1.41 Å and 2 C at 1.51 and 1.52 Å", "C8": "1 H at 1.09 Å, 2 C at 1.51 and 1.52 Å (C–C–C 111°) and 1 Br at 1.99 Å", "C9 and C10": "2 H at 1.09 to 1.10 Å (106 to 107° apart) and 2 C at 1.51 to 1.53 Å (C–C–C 113 to 114°)", "H1, H3, H4, H5, H6, H7, H8, H9, H10 and H11": "1 C at 1.08 to 1.10 Å", "H2": "1 O at 0.98 Å, facing 1 O at 1.76 Å (O–H···O 177°)", "O": "1 H at 0.98 Å and 1 C at 1.41 Å", "Br": "1 C at 1.99 Å"}, "lowest_mixture_of_other_formulas": [{"formula": "CH4", "space_group": "I-43m", "share_of_atoms": 0.435, "formation_energy_eV_per_atom": -0.258, "structure_is_from": "the Materials Project"}, {"formula": "C", "share_of_atoms": 0.348}, {"formula": "(H3O)Br", "space_group": "R3m", "share_of_atoms": 0.217, "formation_energy_eV_per_atom": -0.827, "structure_is_from": "the Materials Project"}], "energy_above_that_mixture_meV_per_atom": 142}, "measured": ["The calculation began from the structure of COD 1505843 (Ros et al., Organic letters, 2006, doi:10.1021/ol052821k).", "Measured: volume 9.86 Å³/atom (100 K, diffraction)."], "structure": {"cell": {"a": 7.619, "b": 5.077, "c": 11.485, "beta": 102.4}, "sites": [["C", "2a", 0.0269, 0, 0.124], ["C", "2a", 0.0922, 0.3072, 0.2868], ["C", "2a", 0.0857, 0.8939, 0.7385], ["C", "2a", 0.1417, 0.1045, 0.6606], ["C", "2a", 0.1486, 0.1109, 0.2191], ["C", "2a", 0.1497, 0.588, 0.9023], ["C", "2a", 0.2087, 0.7852, 0.8349], ["C", "2a", 0.3426, 0.1008, 0.6659], ["C", "2a", 0.4031, 0.8689, 0.8655], ["C", "2a", 0.4468, 0.1038, 0.7937], ["H", "2a", 0.0681, 0.8453, 0.0707], ["H", "2a", -0.0078, 0.7587, 0.4892], ["H", "2a", 0.1154, 0.2991, 0.6958], ["H", "2a", 0.1861, 0.3921, 0.3618], ["H", "2a", 0.2441, 0.5018, 0.9772], ["H", "2a", 0.2867, 0.0436, 0.2424], ["H", "2a", 0.3799, 0.263, 0.6144], ["H", "2a", 0.4079, 0.2869, 0.8322], ["H", "2a", 0.4088, 0.6141, 0.2026], ["H", "2a", 0.441, 0.9137, 0.9609], ["H", "2a", 0.4871, 0.7017, 0.8513], ["O", "2a", 0.0393, 0.0819, 0.5429], ["Br", "2a", 0.407, 0.7871, 0.5803]], "relaxed_in": "r²SCAN+rVV10", "before_relaxation": {"source": "a measured one from the Crystallography Open Database", "space_group": "P2_1", "cell": {"a": 7.713, "b": 5.143, "c": 11.703, "beta": 102.31}, "sites": [["C", "2a", 0.0205, 0, 0.1224], ["C", "2a", 0.0881, 0.2978, 0.2854], ["C", "2a", 0.088, 0.8841, 0.7374], ["C", "2a", 0.1411, 0.0923, 0.6596], ["C", "2a", 0.1423, 0.1069, 0.217], ["C", "2a", 0.154, 0.5905, 0.9012], ["C", "2a", 0.2094, 0.781, 0.8325], ["C", "2a", 0.3395, 0.0922, 0.6636], ["C", "2a", 0.4026, 0.8658, 0.8613], ["C", "2a", 0.4431, 0.0968, 0.79], ["H", "2a", 0.0563, 0.8685, 0.0753], ["H", "2a", 0.0689, 0.5648, 0.4551], ["H", "2a", 0.1103, 0.2647, 0.6895], ["H", "2a", 0.1719, 0.3708, 0.3486], ["H", "2a", 0.2367, 0.5204, 0.9657], ["H", "2a", 0.2619, 0.0485, 0.2342], ["H", "2a", 0.3698, 0.2516, 0.623], ["H", "2a", 0.4154, 0.2594, 0.8277], ["H", "2a", 0.4283, 0.5975, 0.2095], ["H", "2a", 0.4356, 0.9112, 0.9453], ["H", "2a", 0.4775, 0.7172, 0.848], ["O", "2a", 0.0397, 0.064, 0.5439], ["Br", "2a", 0.4058, 0.7825, 0.5821]]}}, "notes_on_the_results": {"notes": ["DFT reaches this structure both by itself and after a learned potential has taken the relaxation's first steps. No distortion of lower symmetry was looked for, except any that an order of spins or orbitals brings, so the crystal may be unstable against one.", "The strongest bonds, judged by their lengths, form separate C₁₀H₁₁OBr groups, and the shortest contact between those is H–O at 1.76 Å. Between atoms other than H it is O–O at 2.74 Å.", "No moments survive from a start with parallel spins.", "The band gap is indirect, from a point near k = (0, 0.44, 0.5) to a point near k = (0.2, 0, −0.37). The least direct gap lies at a point near k = (0.07, 0, −0.07). Here k is in the reciprocal axes of the conventional cell."]}, "run_times": {"relaxation_and_ground_state": ["The learned potential PET-MAD, first guess at the structure, which DFT may not use (46 atoms): 23 s on 4 vCPUs (Intel Xeon).", "r²SCAN+rVV10 single point, 2 runs (46 atoms, spin-polarised): 7 s (18 k-points) and 15 s (24 k-points) on 16 vCPUs (AMD EPYC).", "r²SCAN+rVV10 relaxation, 4 runs (46 atoms): from 13 s (18 k-points, 7 steps) to 30 s (18 k-points, 14 steps) on 16 vCPUs (AMD EPYC), summing to 83 s.", "r²SCAN+rVV10 single point with band energies, 3 runs (46 atoms, 24 k-points): from 14 s (bands at 33 k-points) to 31 s (bands at 78 k-points) on 16 vCPUs (AMD EPYC), summing to 64 s.", "Together these used 47 vCPU-minutes."]}}